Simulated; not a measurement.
{"formula": "Rb2LiDyBr6", "space_group": "Fm-3m", "property": "band gap", "method": {"name": "HSE06, without phonons or spin–orbit coupling", "program": "our DFT code", "known_error": "In our tests on ten ionic halides to which it gave 4 to 6 eV, HSE06 was 1.1 to 2.6 eV narrower than the measured band gap."}, "notes": ["Real 4f levels can lie within the gap, and absorb light below it.", "The remaining notes are on the crystal's structure and ground state.", "Dy is calculated as trivalent, with its 4f electrons held in the core, so their moment and levels are left out. Its PAW file is pslibrary's, regenerated with an added f projector that was set by agreement with VASP."], "values": {"band_gap_eV": 5.37, "gap_type": "direct", "valence_top_at": "Γ", "conduction_bottom_at": "Γ", "least_direct_gap_eV": 5.37}, "structure": {"cell": {"a": 10.848}, "sites": [["Rb", "8c", 0.25, 0.25, 0.25], ["Li", "4a", 0, 0, 0], ["Dy", "4b", 0.5, 0.5, 0.5], ["Br", "24e", 0.246, 0, 0]], "relaxed_in": "r²SCAN+rVV10", "starting_structure": "a calculated one from the Materials Project"}, "ground_state": {"method": "r²SCAN+rVV10", "program": "our DFT code", "energy_above_hull_meV_per_atom": 11, "band_gap_eV": 4.65, "magnetic_order_without_4f_moments": "none"}, "run_times": {"this_property": ["Our DFT code, HSE06 single point with band energies (10 atoms, 16 k-points, bands at 2 k-points): 36 s on 16 vCPUs (AMD EPYC)."]}}